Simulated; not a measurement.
{"formula": "IrGa3", "space_group": "Imm2", "property": "orbital make-up of the electronic states", "method": {"name": "r²SCAN, with Löwdin's projections of the states", "program": "our DFT code", "known_error": "In our tests on 61 crystals, our DFT code and VASP agreed within 0.05 eV on a centre and 1 point on a share nine times in ten, but another choice of orbitals often changes a share by 10 to 60% of itself, and typically moves a centre by 0.1 eV, or by 0.3 for an early metal's d and 0.7 for a metal's p."}, "notes": ["Our DFT code projects the states on free atoms' orbitals, made orthogonal by Löwdin's method, and our own script averages over energy, so counts and shares are approximate.", "A shell's centre is the mean energy of the middle 80% of its filled states, over all its element's atoms, and its marks are the means around their 10% and 90% points. Its count includes its share of the bonds, so a formally empty shell has one too.", "Energies are from the Fermi level, and states are counted down to −12 eV, or −17 for Ga 4s and Ga 4p. A shell may have gaps between its marks, so its centre is a mean and needn't be a level. Weight in a distant band can pull a mark far out, and the centre too.", "Densities of states are of both spins, and are converged to about 5%, except beside narrow peaks and in dips. Those at the Fermi level are averaged over about 0.1 eV, so beside a steep edge they take in its tail.", "The rest of the states lies in shells that aren't named, such as most elements' outer s, or in no orbital, as between the atoms. Most metals' empty p shells aren't projected on, so their neighbours' counts and shares take in part of that weight.", "These states are calculated without spin–orbit coupling, which would split Ir 5d."], "caution": "The crystal's structure or ground state is in some doubt; see the notes after the results.", "structure": {"cell": {"a": 3.036, "b": 7.087, "c": 5.971}, "sites": [["Ir", "2a", 0, 0, 0], ["Ga", "2b", 0, 0.5, 0.1613], ["Ga", "4d", 0, 0.3178, 0.7837]], "relaxed_in": "r²SCAN", "starting_structure": "a calculated one from the Alexandria database"}, "values": {"filled_shells": {"Ir 5d": {"electrons_per_atom": 8.0, "centre_eV": -3.45, "lower_mark_eV": -5.9, "upper_mark_eV": -1.7}, "Ga 4s": {"electrons_per_atom": 1.1, "centre_eV": -6.7, "lower_mark_eV": -10.6, "upper_mark_eV": -1.8}, "Ga 4p": {"electrons_per_atom": 2.0, "centre_eV": -4.47, "lower_mark_eV": -9.4, "upper_mark_eV": -1.1}}, "states_at_the_fermi_level_per_eV_per_atom": 0.11, "mean_states_per_eV_per_atom_in_ranges_from_the_fermi_level": {"−1.5 to 0 eV": 0.28, "−0.3 to 0 eV": 0.11, "0 to 0.3 eV": 0.16, "0 to 1.5 eV": 0.28}, "shares_at_the_fermi_level_percent": {"Ga 4p": 46, "Ir 5d": 42, "Ga 4s": 9, "the rest": 3}, "states_at_the_fermi_level_per_eV_per_atom_of_its_element": {"Ir 5d": 0.18, "Ga 4s": 0.014, "Ga 4p": 0.068}}, "ground_state": {"method": "r²SCAN", "program": "our DFT code", "energy_above_hull_meV_per_atom": 80, "magnetic_order": "none"}, "notes_on_the_results": {"notes": ["Within 1.5 eV of the Fermi level the density of states, per eV and atom and averaged over about 0.1 eV, is highest (0.48) at the lower end of that range. Within 1.5 eV of the Fermi level it is lowest (0.097) at −0.05 eV.", "The remaining notes are on the crystal's structure and ground state.", "Another structure of this formula, one built by analogy with a form of IrIn₃, in space group Pnma, lies 73 meV per atom below the crystal.", "Another structure of this formula, one from the Materials Project in space group P4_2/mnm, lies 49 meV per atom below the crystal."]}, "run_times": {"this_property": ["Our DFT code, r²SCAN single point with density of states (4 atoms, 13×13×13 k-mesh, 24×24×24 k-mesh for the density of states): 47 s on 16 vCPUs (Intel Xeon)."]}}